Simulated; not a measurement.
{"formula": "Ba4GaTaO8", "space_group": "Cmmm", "property": "infrared spectrum", "method": {"name": "r²SCAN, from the harmonic vibrations at Γ and the Born charges", "program": "dft", "known_error": "In our tests of r²SCAN on 200 measured infrared and Raman lines of 41 crystals, half of the frequencies were within 1.6% and nine in ten within 7%, soft ones worst, but no intensity was compared with a measurement."}, "notes": ["By symmetry, the optical modes are 6Ag + 5B1g + 2B2g + 5B3g, seen in Raman spectra alone; 7B1u + 6B2u + 7B3u, seen in infrared spectra alone; and Au, seen in neither.", "Only a few kinds of bond are examined in naming a mode's motion, so it may also stretch others.", "The lines are at their harmonic, transverse frequencies. Stability away from Γ wasn't calculated. Intensities are areas, averaged over directions and for a mole of the formula as it's written. A relative one has the largest as 100, and is null where symmetry forbids the line. Brackets give the direction of the field that is absorbed. Only the main shares of the kinetic energy are given.", "The values leave out spin–orbit coupling.", "The remaining notes are on the crystal's structure and ground state.", "In a wide-gap oxide of Ti, V, Nb, Ta, Mo or W, the gap in r²SCAN is typically 0 to 15% below the measured edge of absorption, by our tests."], "values": {"infrared_active_lines": 20, "strongest_line_cm-1": 359, "its_intensity_km_per_mol": 2915, "total_intensity_km_per_mol": 12828, "highest_polar_longitudinal_frequency_cm-1": 621, "lines": [{"frequency_cm-1": 84, "symmetry": "B3u (∥ a)", "relative_intensity": 2, "raman_active": false, "kinetic_energy": "Ba 83%"}, {"frequency_cm-1": 89, "symmetry": "B3g", "relative_intensity": null, "raman_active": true, "kinetic_energy": "Ba 98%"}, {"frequency_cm-1": 93, "symmetry": "B1g", "relative_intensity": null, "raman_active": true, "kinetic_energy": "Ba 98%"}, {"frequency_cm-1": 104, "symmetry": "B1u (∥ c)", "relative_intensity": 4, "raman_active": false, "kinetic_energy": "Ba 80%, Ta 15%"}, {"frequency_cm-1": 107, "symmetry": "B2u (∥ b)", "relative_intensity": 0, "raman_active": false, "kinetic_energy": "Ba 96%"}, {"frequency_cm-1": 111, "symmetry": "B3g", "relative_intensity": null, "raman_active": true, "kinetic_energy": "Ba 98%"}, {"frequency_cm-1": 118, "symmetry": "B1g", "relative_intensity": null, "raman_active": true, "kinetic_energy": "Ba 87%"}, {"frequency_cm-1": 127, "symmetry": "Ag", "relative_intensity": null, "raman_active": true, "kinetic_energy": "Ba 100%"}, {"frequency_cm-1": 136, "symmetry": "B3u (∥ a)", "relative_intensity": 9, "raman_active": false, "kinetic_energy": "Ba 43%, Ga 24%, Ta 18%"}, {"frequency_cm-1": 138, "symmetry": "B1u (∥ c)", "relative_intensity": 9, "raman_active": false, "kinetic_energy": "Ba 50%, Ga 19%, Ta 17%"}, {"frequency_cm-1": 153, "symmetry": "B3g", "relative_intensity": null, "raman_active": true, "kinetic_energy": "O 96%"}, {"frequency_cm-1": 155, "symmetry": "Ag", "relative_intensity": null, "raman_active": true, "kinetic_energy": "Ba 99%"}, {"frequency_cm-1": 155, "symmetry": "B2u (∥ b)", "relative_intensity": 15, "raman_active": false, "kinetic_energy": "Ba 42%, Ta 34%, O 17%"}, {"frequency_cm-1": 172, "symmetry": "B3u (∥ a)", "relative_intensity": 55, "raman_active": false, "kinetic_energy": "Ga 50%, O 42%"}, {"frequency_cm-1": 176, "symmetry": "B1u (∥ c)", "relative_intensity": 58, "raman_active": false, "kinetic_energy": "Ga 56%, O 39%"}, {"frequency_cm-1": 184, "symmetry": "B2g", "relative_intensity": null, "raman_active": true, "kinetic_energy": "O 100%"}, {"frequency_cm-1": 186, "symmetry": "B1g", "relative_intensity": null, "raman_active": true, "kinetic_energy": "O 86%"}, {"frequency_cm-1": 205, "symmetry": "B2u (∥ b)", "relative_intensity": 5, "raman_active": false, "kinetic_energy": "Ga 53%, Ta 30%"}, {"frequency_cm-1": 211, "symmetry": "B3u (∥ a)", "relative_intensity": 42, "raman_active": false, "kinetic_energy": "O 71%, Ta 26%"}, {"frequency_cm-1": 215, "symmetry": "B1u (∥ c)", "relative_intensity": 33, "raman_active": false, "kinetic_energy": "O 68%, Ta 27%"}, {"frequency_cm-1": 259, "symmetry": "B3u (∥ a)", "relative_intensity": 14, "raman_active": false, "kinetic_energy": "O 95%"}, {"frequency_cm-1": 262, "symmetry": "B1g", "relative_intensity": null, "raman_active": true, "kinetic_energy": "O 100%"}, {"frequency_cm-1": 263, "symmetry": "B3g", "relative_intensity": null, "raman_active": true, "kinetic_energy": "O 100%"}, {"frequency_cm-1": 264, "symmetry": "B1u (∥ c)", "relative_intensity": 18, "raman_active": false, "kinetic_energy": "O 97%"}, {"frequency_cm-1": 314, "symmetry": "B3u (∥ a)", "relative_intensity": 8, "raman_active": false, "kinetic_energy": "O 66%, Ta 21%"}, {"frequency_cm-1": 316, "symmetry": "Au", "relative_intensity": null, "raman_active": false, "kinetic_energy": "O 100%"}, {"frequency_cm-1": 322, "symmetry": "B1u (∥ c)", "relative_intensity": 6, "raman_active": false, "kinetic_energy": "O 69%, Ta 17%"}, {"frequency_cm-1": 359, "symmetry": "B2u (∥ b)", "relative_intensity": 100, "raman_active": false, "kinetic_energy": "O 63%, Ga 26%"}, {"frequency_cm-1": 393, "symmetry": "Ag", "relative_intensity": null, "raman_active": true, "kinetic_energy": "O 100%", "motion": "stretches Ga–O"}, {"frequency_cm-1": 399, "symmetry": "B3g", "relative_intensity": null, "raman_active": true, "kinetic_energy": "O 100%"}, {"frequency_cm-1": 399, "symmetry": "B1g", "relative_intensity": null, "raman_active": true, "kinetic_energy": "O 100%"}, {"frequency_cm-1": 445, "symmetry": "B2u (∥ b)", "relative_intensity": 2, "raman_active": false, "kinetic_energy": "O 92%", "motion": "stretches Ga–O and Ta–O"}, {"frequency_cm-1": 450, "symmetry": "Ag", "relative_intensity": null, "raman_active": true, "kinetic_energy": "O 100%"}, {"frequency_cm-1": 481, "symmetry": "B2u (∥ b)", "relative_intensity": 16, "raman_active": false, "kinetic_energy": "O 100%"}, {"frequency_cm-1": 529, "symmetry": "B2g", "relative_intensity": null, "raman_active": true, "kinetic_energy": "O 100%", "motion": "stretches Ta–O and Ga–O"}, {"frequency_cm-1": 541, "symmetry": "B1u (∥ c)", "relative_intensity": 22, "raman_active": false, "kinetic_energy": "O 96%", "motion": "stretches Ta–O and Ga–O"}, {"frequency_cm-1": 542, "symmetry": "B3u (∥ a)", "relative_intensity": 22, "raman_active": false, "kinetic_energy": "O 96%", "motion": "stretches Ta–O and Ga–O"}, {"frequency_cm-1": 558, "symmetry": "Ag", "relative_intensity": null, "raman_active": true, "kinetic_energy": "O 100%", "motion": "stretches Ta–O"}, {"frequency_cm-1": 761, "symmetry": "Ag", "relative_intensity": null, "raman_active": true, "kinetic_energy": "O 100%", "motion": "stretches Ta–O and Ga–O"}]}, "structure": {"cell": {"a": 5.76, "b": 13.257, "c": 5.75}, "sites": [["Ba", "4i", 0, 0.3527, 0], ["Ba", "4j", 0, 0.144, 0.5], ["Ga", "2a", 0, 0, 0], ["Ta", "2c", 0.5, 0, 0.5], ["O", "4i", 0, 0.1483, 0], ["O", "4j", 0, 0.348, 0.5], ["O", "8o", 0.2559, 0, 0.2557]], "relaxed_in": "r²SCAN", "starting_structure": "a calculated one, made by putting other elements into a structure from the Materials Project or the Crystallography Open Database and relaxing it with the learned potential PET-OMat"}, "ground_state": {"method": "r²SCAN", "program": "dft", "energy_above_hull_meV_per_atom": 0, "magnetic_order": "none"}, "notes_on_the_results": {"notes": ["The Born charges, as means over directions and each element's atoms, are 2.72 for Ba, 3.77 for Ga, 6.19 for Ta and −2.60 for O. A line's dipole needn't follow from the mean Born charges, since their principal values run from −4.12 to −1.83 for O."]}, "run_times": {"this_property": ["r²SCAN DFPT Γ-point phonons, permittivity and Born charges with their ground state (14 atoms, 48 k-points, further k-points of its own for the field's response): 32 s on 16 vCPUs (AMD EPYC)."]}}